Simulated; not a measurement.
{"formula": "K3HCl2", "space_group": "Immm", "property": "orbital make-up of the electronic states", "method": {"name": "r²SCAN+rVV10, with Löwdin's projections of the states", "program": "our DFT code", "known_error": "In our tests on 61 crystals, our DFT code and VASP agreed within 0.05 eV on a centre and 1 point on a share nine times in ten, but another choice of orbitals often changes a share by 10 to 60% of itself, and typically moves a centre by 0.1 eV, or by 0.3 for an early metal's d and 0.7 for a metal's p."}, "notes": ["Our DFT code projects the states on free atoms' orbitals, made orthogonal by Löwdin's method, and our own script averages over energy, so counts and shares are approximate.", "A shell's centre is the mean energy of the middle 80% of its filled states, over all its element's atoms, and its marks are the means around their 10% and 90% points. Its count includes its share of the bonds, so a formally empty shell has one too.", "Energies are from the valence-band top, and states are counted down to −12 eV, or −17 for K 3p and Cl 3p. A shell may have gaps between its marks, so its centre is a mean and needn't be a level. Weight in a distant band can pull a mark far out, and the centre too.", "The shares of the highest filled and the lowest empty state are means over any states that are degenerate with them. Those within 0.3 eV can differ, since a flatter band nearby can outweigh that state.", "The remaining notes are on the crystal's structure and ground state.", "The gap in r²SCAN+rVV10 is typically 20 to 30% too narrow, by our tests."], "caution": "Some of these results are doubtful; see the notes after them.", "structure": {"cell": {"a": 4.267, "b": 6.137, "c": 12.896}, "sites": [["K", "2a", 0, 0, 0], ["K", "4i", 0, 0, 0.3474], ["H", "2d", 0.5, 0, 0.5], ["Cl", "4j", 0.5, 0, 0.1704]], "relaxed_in": "r²SCAN+rVV10", "starting_structure": "a calculated one from the Alexandria database"}, "values": {"filled_shells": {"K 3p": {"electrons_per_atom": 6.0, "centre_eV": -12.83, "lower_mark_eV": -13.0, "upper_mark_eV": -12.7}, "H 1s": {"electrons_per_atom": 1.6, "centre_eV": -0.21, "lower_mark_eV": -0.4, "upper_mark_eV": -0.1}, "Cl 3p": {"electrons_per_atom": 5.8, "centre_eV": -2.51, "lower_mark_eV": -2.9, "upper_mark_eV": -2.2}}, "shares_within_0.3_eV_of_the_valence_band_top_percent": {"H 1s": 82, "Cl 3p": 3, "the rest": 16}, "shares_within_0.3_eV_of_the_conduction_band_bottom_percent": {"H 1s": 4, "Cl 3p": 2, "the rest": 94}, "shares_of_the_highest_filled_state_percent": {"H 1s": 95, "the rest": 5}, "shares_of_the_lowest_empty_state_percent": {"Cl 3p": 3, "the rest": 97}}, "ground_state": {"method": "r²SCAN+rVV10", "program": "our DFT code", "energy_above_hull_meV_per_atom": 16, "magnetic_order": "none"}, "notes_on_the_results": {"notes": ["The highest energy at which K 3p holds most of the states is −12.56 eV, and the next band begins 9.50 eV above that.", "The rest of the states lies in shells that aren't named, such as most elements' outer s, or in no orbital, as between the atoms. At the conduction-band bottom it is so large that the named shells are a poor description. Most metals' empty p shells aren't projected on, so their neighbours' counts and shares take in part of that weight."]}, "run_times": {"this_property": ["Our DFT code, r²SCAN+rVV10 single point with density of states (6 atoms, 6×6×6 k-mesh, 14×14×14 k-mesh for the density of states): 13 s on 16 vCPUs (Intel Xeon)."]}}